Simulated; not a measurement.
{"formula": "K5NpF9", "space_group": "Cmc2_1", "property": "relaxed structure and formation energy", "method": {"name": "r²SCAN+U (U = 1 eV on Np)", "program": "dft", "known_error": "On 18 oxides and halides of Np and Pu in our tests, each left out of the fit of its elements' energies, it missed measured formation enthalpies by 0.04 eV per atom on average, but, partly against estimated enthalpies, it put some halides 0.05 to 0.27 too low."}, "notes": ["A learned potential took the relaxation's first steps, and DFT finished it. No distortion of lower symmetry was looked for, except any that an order of spins or orbitals brings, so the crystal may be unstable against one.", "The values with spin–orbit coupling rest on a further run, with no atom moved and the spins started along c. All the others leave it out.", "The hull is built from a list of measured and predicted phases of these elements, in the same method. Most of those were relaxed by a learned potential and then loosely by DFT, which in a few left the potential's cell as it was.", "The energies of the metals with a U, and of O₂, F₂ and Cl₂, each have a shift that is fitted to measured formation enthalpies.", "In our tests on halides, partly against estimated enthalpies, the method favoured trivalent Np too much, by up to 0.25 eV per atom, which bears on the energy above the hull.", "A label such as K1 counts that element's sites, in the structure's order.", "The formation energy is relative to bcc K, Np's fitted energy and F₂'s fitted energy.", "Our list of phases has no other structure of this formula, so none was compared.", "The moments on neptunium are the spins alone, without the orbital moment, which opposes the spin and is usually as large or larger. The real moments on neptunium, and their order, may be quite different, or they may vanish.", "Neptunium has no stable isotope, so this crystal is radioactive.", "The formation energy isn't corrected for spin–orbit coupling.", "In our tests on NpO₂ and PuO₂, the gap in r²SCAN+U was 0.9 to 1.4 eV too narrow (against the measured gaps in McCleskey et al., J. Appl. Phys. 113, 013515, 2013).", "With spin–orbit coupling a gap in r²SCAN+U is usually too narrow, so it needn't be nearer the real one than the gap without.", "r²SCAN+U can choose the wrong magnetic order, or give one to a crystal that really has none."], "caution": "Some of these results are doubtful; see the notes after them.", "structure": {"cell": {"a": 7.831, "b": 12.66, "c": 10.398}, "sites": [["K", "4a", 0, 0.0796, 0], ["K", "8b", 0.2404, 0.1418, 0.3422], ["K", "8b", 0.2509, 0.3973, 0.1906], ["Np", "4a", 0, 0.3404, 0.541], ["F", "4a", 0, 0.0207, 0.2511], ["F", "4a", 0, 0.1528, 0.5143], ["F", "4a", 0, 0.2514, 0.7436], ["F", "4a", 0, 0.303, 0.331], ["F", "4a", 0, 0.4562, 0.7029], ["F", "8b", 0.18, 0.4678, 0.4708], ["F", "8b", 0.2296, 0.2208, 0.0662]], "relaxed_in": "r²SCAN+U (U = 1 eV on Np)", "before_relaxation": {"source": "a guess, made by putting other elements into another crystal's structure, and relaxing or resizing it with learned potentials", "space_group": "Cmc2_1", "cell": {"a": 7.775, "b": 12.662, "c": 10.488}, "sites": [["K", "4a", 0, 0.0728, 0], ["K", "8b", 0.242, 0.1403, 0.3353], ["K", "8b", 0.2468, 0.3958, 0.1866], ["Np", "4a", 0, 0.3384, 0.5353], ["F", "4a", 0, 0.0165, 0.2502], ["F", "4a", 0, 0.1532, 0.5086], ["F", "4a", 0, 0.2529, 0.7342], ["F", "4a", 0, 0.3023, 0.3258], ["F", "4a", 0, 0.4569, 0.6938], ["F", "8b", 0.1777, 0.4678, 0.4644], ["F", "8b", 0.2284, 0.2176, 0.0608]]}}, "values": {"formation_energy_eV_per_atom": -3.365, "energy_above_hull_meV_per_atom": 0, "band_gap_eV": 2.62, "gap_is_direct": true, "least_direct_gap_eV": 2.62, "density_g_per_cm3": 3.89, "volume_Å3_per_atom": 17.18, "magnetic_order": "ferromagnetic", "kind_of_order_is_decided_in_this_method": false, "net_moment_μB_per_formula_unit": 3.0, "band_gap_with_spin_orbit_eV": 2.39, "dimensions_of_bonding": 3, "is_polar": true, "nearest_neighbours_Å": {"Np–F": 2.23, "K–F": 2.58}, "neighbours": {"K1": "8 F (7 at 2.59 to 2.95 and 1 at 3.44 Å)", "K2 and K3": "8 F at 2.58 to 3.10 Å", "Np": "8 F at 2.23 to 2.39 Å [NpF₈ triangular dodecahedron]", "F1": "6 K at 2.58 to 2.88 Å", "F2": "1 Np at 2.39 Å and 5 K (2 at 2.60, 2 at 2.75 and 1 at 2.95 Å)", "F3": "1 Np at 2.39 Å and 5 K (2 at 2.65, 2 at 2.77 and 1 at 3.44 Å)", "F4, F5, F6 and F7": "1 Np at 2.23 to 2.27 Å and 4 K at 2.59 to 3.10 Å"}, "shortest_distances_of_other_pairs_Å": {"K–K": 3.47, "K–Np": 3.74}, "lowest_mixture_of_other_formulas": [{"formula": "K2NpF6", "space_group": "Immm", "share_of_atoms": 0.6, "formation_energy_eV_per_atom": -3.639, "structure_is_by_analogy": true}, {"formula": "KF", "space_group": "Fm-3m", "share_of_atoms": 0.4, "formation_energy_eV_per_atom": -2.939, "structure_is_from": "the Materials Project"}], "energy_above_that_mixture_meV_per_atom": -6}, "notes_on_the_results": {"notes": ["The lowest orders that were compared lie within 1 meV per magnetic atom of each other, so in this method the crystal would order only below about 10 K, if at all, unless other pairs of spins couple more strongly.", "The magnetic order is undecided, since the lowest states are too close to rank with confidence.", "Occupations of the f shells' natural orbitals, out of 1 for each spin, with U = 1 eV on Np: Np, majority 1.00, 0.99 × 2, 0.09, 0.08, 0.07, 0.04 and minority 0.07 × 2, 0.05, 0.04 × 2, 0.03 × 2. These 5f orbitals are found without spin–orbit coupling, which would mix them, so the real states are combinations of them.", "The electrons with a U may settle in several states, and this is the lowest that a search found in this cell.", "The band gap is direct, at Γ. Both edges of the gap belong to the majority spin. The conduction bands are as low at the zone-boundary point k = (0.5, 0.5, 0), to within 0.01 eV. Here k is in the reciprocal axes of the conventional cell."]}, "run_times": {"relaxation_and_ground_state": ["The learned potential PET-OMat, first guess at the structure, which DFT may not use (30 atoms): 10 s on 4 vCPUs (AMD EPYC).", "r²SCAN+U single point, 12 runs (spin-polarised): from 30 s (30 atoms, 16 k-points, light settings) to 6.3 min (30 atoms, 96 k-points) on 16 vCPUs, summing to 22 min.", "r²SCAN+U single point, 7 runs (30 atoms, light settings): from 68 s (16 k-points) to 2.2 min (24 k-points, spin-polarised) on 4 vCPUs (Intel Xeon), summing to 9.7 min.", "r²SCAN+U search for the lowest filling of the orbitals, 2 runs (30 atoms, 8 k-points, spin-polarised, light settings): 1.8 to 15 min each on 4 vCPUs (Intel Xeon).", "r²SCAN+U relaxation (30 atoms, 3×3×3 k-mesh, spin-polarised, 6 steps): 4.5 min on 16 vCPUs (Intel Xeon).", "r²SCAN+U single point with band energies, 3 runs (30 atoms, spin-polarised): from 80 s (16 k-points, bands at 15 k-points) to 4.0 min (96 k-points, bands at 13 k-points) on 16 vCPUs (Intel Xeon), summing to 8.8 min.", "r²SCAN+U+SOC single point with band energies, 2 runs (30 atoms, 16 k-points): 5.6 min (bands at 15 k-points) and 52 min (with a search for the band edges over many further k-points) on 16 vCPUs (Intel Xeon).", "Together these used 26 vCPU-hours."]}}